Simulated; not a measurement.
{"formula": "Ti4GaGe7", "space_group": "I-4m2", "property": "relaxed structure and formation energy", "method": {"name": "r²SCAN", "program": "dft", "known_error": "On alloys and other crystals with few anions or none in our tests, it missed measured formation enthalpies by 0.05 eV per atom and volumes by 1.5% on average. Its competing phases and elements may have used any of our builds. Put on one zero, their energies agreed within 0.13 meV per atom in nine of ten, but about one magnetic run in fifty ended in another state."}, "notes": ["A learned potential took the relaxation's first steps, and DFT finished it. No distortion of lower symmetry was looked for, except any that an order of spins or orbitals brings, so the crystal may be unstable against one.", "The hull is built from a list of measured and predicted phases of these elements, in the same method. Most of those were relaxed by a learned potential and then loosely by DFT, which in a few left the potential's cell as it was.", "In our tests the cohesive energies of 22 transition metals missed by 0.4 eV per atom on average, and a compound carries its elements' errors in proportion.", "The states at the Fermi level are averaged over about 0.1 eV.", "A label such as Ti1 counts that element's sites, in the structure's order.", "The formation energy is relative to ω-Ti (lower in r²SCAN than its usual form), α-Ga and diamond Ge.", "Our list of phases has no other structure of this formula, so none was compared."], "structure": {"cell": {"a": 3.663, "c": 28.518}, "sites": [["Ti", "4e", 0, 0, 0.1777], ["Ti", "4f", 0, 0.5, 0.0741], ["Ga", "2a", 0, 0, 0], ["Ge", "2b", 0, 0, 0.5], ["Ge", "2c", 0, 0.5, 0.25], ["Ge", "2d", 0, 0.5, 0.75], ["Ge", "4e", 0, 0, 0.3455], ["Ge", "4f", 0, 0.5, 0.5915]], "relaxed_in": "r²SCAN", "before_relaxation": {"source": "a calculated one, made by putting other elements into a structure from the Materials Project or the Crystallography Open Database and relaxing it with the learned potential PET-OMat", "space_group": "I-4m2", "cell": {"a": 3.715, "c": 28.39}, "sites": [["Ti", "4e", 0, 0, 0.1776], ["Ti", "4f", 0, 0.5, 0.0748], ["Ga", "2a", 0, 0, 0], ["Ge", "2b", 0, 0, 0.5], ["Ge", "2c", 0, 0.5, 0.25], ["Ge", "2d", 0, 0.5, 0.75], ["Ge", "4e", 0, 0, 0.3447], ["Ge", "4f", 0, 0.5, 0.5913]]}}, "values": {"formation_energy_eV_per_atom": -0.436, "energy_above_hull_meV_per_atom": 13, "cohesive_energy_eV_per_atom": 4.5, "band_gap_eV": 0.0, "states_at_fermi_level_per_eV_per_atom": 0.21, "unenhanced_sommerfeld_coefficient_mJ_per_K2_per_mol_of_atoms": 0.51, "density_g_per_cm3": 6.68, "volume_Å3_per_atom": 15.94, "magnetic_order": "none", "dimensions_of_bonding": 3, "is_polar": false, "nearest_neighbours_Å": {"Ge–Ge": 2.57, "Ga–Ge": 2.59, "Ti–Ge": 2.64}, "neighbours": {"Ti1": "10 Ge (4 at 2.67, 4 at 2.76 and 2 at 3.06 Å) and 2 Ti at 3.47 Å", "Ti2": "8 Ge (4 at 2.64, 2 at 2.80 and 2 at 2.93 Å), 2 Ga at 2.80 Å and 2 Ti at 3.47 Å", "Ga": "8 Ge (4 at 2.59 and 4 at 3.19 Å) and 4 Ti at 2.80 Å", "Ge1": "4 Ga at 2.59 Å and 4 Ti at 2.80 Å", "Ge2 and Ge3": "4 Ge at 2.59 Å and 4 Ti at 2.76 Å", "Ge4": "2 Ge at 2.57 Å and 6 Ti (4 at 2.67 and 2 at 2.93 Å)", "Ge5": "2 Ge at 2.57 Å, 6 Ti (4 at 2.64 and 2 at 3.06 Å) and 2 Ga at 3.19 Å"}, "shortest_distances_of_other_pairs_Å": {"Ga–Ga": 3.66}, "lowest_mixture_of_other_formulas": [{"formula": "Ti5Ge4", "space_group": "Pnma", "share_of_atoms": 0.55, "formation_energy_eV_per_atom": -0.737, "structure_is_from": "the Materials Project"}, {"formula": "Ge", "share_of_atoms": 0.339}, {"formula": "TiGa3", "space_group": "I4/mmm", "share_of_atoms": 0.111, "formation_energy_eV_per_atom": -0.397, "structure_is_from": "the Materials Project"}], "energy_above_that_mixture_meV_per_atom": 13}, "notes_on_the_results": {"notes": ["The relaxed crystal is itself among the listed phases, one built by analogy with a form of Ti₄AlGe₇.", "No lower state came from starting with parallel spins."]}, "run_times": {"relaxation_and_ground_state": ["The learned potential PET-MAD, first guess at the structure, which DFT may not use (12 atoms): 18 s on 4 vCPUs (AMD EPYC).", "r²SCAN single point, 5 runs (12 atoms): from 12 s (200 k-points, light settings) to 23 s (200 k-points, spin-polarised, light settings) on 4 vCPUs (AMD EPYC), summing to 95 s.", "r²SCAN relaxation (12 atoms, 200 k-points, 5 steps): 11 s on 16 vCPUs (AMD EPYC).", "r²SCAN single point with band energies (12 atoms, 256 k-points, bands at 151 k-points): 16 s on 16 vCPUs (AMD EPYC).", "Together these used 15 vCPU-minutes."]}}